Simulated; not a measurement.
{"material": "amorphous HfSiO₄", "defect": "Cr in place of Hf", "method": "These results are calculated by density functional theory, in the hybrid HSE06 unless a key names another functional. The film is modelled by 6 periodic cells, with no surface, which were chosen from 8 for a low energy, a wide gap and few dangling bonds. First the learned potential PET-MAD-S 1.6 quenched them from the melt at about 70 K/ps, with springs to keep hot anions from pairing. r²SCAN then aged each by keeping whichever of over 100 local disturbances lowered it, and r²SCAN+rVV10 relaxed it to zero stress. Plain r²SCAN then relaxed its atoms once more. Each site is a random Hf atom of a cell. The film only relaxes about the defect, and isn't melted or annealed with it, so an impurity that was there during growth may be bonded otherwise. Our plane-wave PAW DFT code relaxed each charge at fixed volume and spin, first in r²SCAN (500 eV) from distorted starts and from the neighbouring charges' structures, and then in HSE06 (450 eV) from the best of those, and at some sites also from the bond that two holes make in the cell with nothing added, at Γ. Spin–orbit coupling and zero-point motion are left out. Charged cells have Kumagai and Oba's correction, and vertical levels that of Gake et al., both in our own code, with the film's dielectric constants from perturbation theory in r²SCAN, at Γ in one to three of its cells. A carrier that is trapped away from the defect gets a point charge of its own, even in a neutral cell. Where such a neutral has one pair and no spin, the defect's point charge is shifted by the dipole of the ions' moves. With a distant carrier the correction is rough, and can be off by more than the error stated below.", "known_error": "In our tests, mostly on vacancies, H and main-group guests in oxides and nitrides, a site's thermodynamic level in HSE06 moved by 0.05 eV in VASP at the same structures (root mean square), by 0.2 in a cell four times as large, and by 0.2 with 60% more starts, which moved a mean of six sites by 0.1. Most hardly moved, and a few by 1 eV or more. Those starts moved HSE06's vertical levels by 0.4 eV, and formation energies in both HSE06 and r²SCAN by 0.2, apart from two sites in Si₃N₄. Where we compared them, HSE06's gaps of such cells lay from about 1.5 eV under measured ones (SiO₂ and AlN) to about 1 over (Nb₂O₅), so whether a level near an edge is in a real film's gap isn't settled.", "check_against_measurements": "In HSE06, eleven vertical levels in amorphous oxides were 0.9 eV from measured absorption, photoemission and detrapping energies (root mean square), which misses our bar of 0.6, though an absorption also has the attraction that these leave out. The error in a change was 1.2 eV, against 2.1 for predicting none. HSE06's thermodynamic levels in two silicate glasses failed against redox potentials in melts: under 80% of pairs were in order, and changes were worse than predicting none. A melt compensates each charge and these cells don't, and the errors follow the defect's charge, by about 1 eV for each unit.", "definitions": "A level is the Fermi level at which two relaxed charges are equal in energy, whatever barrier lies between them. A vertical level keeps the atoms of its first charge, and has no attraction between electron and hole. Each method's edges are its own highest filled and lowest empty levels of the same cell with nothing added. They can be tail states, and they and the film's own traps can lie on the miscoordinated atoms that a fast quench leaves. U is the level at which a charge gains an electron less that at which it loses one. It is given only at sites where every carrier is on or beside the defect, and the spin on the Cr changes in both steps with no bond between anions made or broken, so its mean needn't be the difference of the mean levels. A carrier counts as spread if under about half of it lies in a sphere of 15 atoms' volume. So small a cell can't hold a shallow, hydrogen-like state. A state with no unpaired electron is spin-restricted. Some vertical levels' final states were also tried with two unpaired electrons, of parallel or opposed spins, and the lowest that is on or beside the defect counts. Each method has its own state of each charge, which is the lowest that it found before any correction, except that one with a spread carrier has to be 0.7 eV lower to count, and one with a carrier trapped elsewhere 0.5 eV. Charges that weren't tried can be lower, as the film itself can trap further carriers. A bond is any contact within 0.45 Å of the covalent radii's sum that no third atom bridges at over 80°. But two cations, or two anions, that have two N or O neighbours in common count as bonded only if they share a filled orbital near the gap. Formation energies have the Fermi level at the method's own valence edge, and exchange atoms with bcc Cr and hcp Hf. They leave out what the glass itself gained, where undoing the defect shows a gain. If the Cr held all the change, its formal valence would be the charge plus 4.", "charges_tried": ["+2", "+1", "0", "−1", "−2"], "sites": 6, "levels": [{"charges": "+2/+1", "above_valence_edge_in_hse06_ev": null, "below_conduction_edge_in_hse06_ev": null, "above_valence_edge_by_site_in_hse06_ev": [0.99, 0.45, 0.7, 1.22, 0.1, null], "above_valence_edge_where_all_carriers_are_on_or_beside_the_defect_in_hse06_ev": {"mean": 0.56, "standard_deviation": 0.38, "sites": 4}, "above_valence_edge_in_r2scan_ev": {"mean": -0.06, "standard_deviation": 0.31, "sites": 6}, "notes_on_hse06": ["At 1 of the 6 sites a carrier lies mainly on the film's atoms beyond the defect's first neighbours at charge +2, in a trap that the film has anyway or that the defect made.", "At 1 of the 6 sites there is no value, as our model of point charges can't reliably place the carriers of charge +2."]}, {"charges": "+1/0", "above_valence_edge_in_hse06_ev": {"mean": 1.12, "standard_deviation": 0.25, "sites": 6}, "below_conduction_edge_in_hse06_ev": {"mean": 4.82, "standard_deviation": 0.27, "sites": 6}, "above_valence_edge_by_site_in_hse06_ev": [0.97, 1.33, 0.92, 0.82, 1.44, 1.23], "above_valence_edge_in_r2scan_ev": {"mean": 0.81, "standard_deviation": 0.21, "sites": 6}}, {"charges": "0/−1", "above_valence_edge_in_hse06_ev": {"mean": 2.41, "standard_deviation": 0.55, "sites": 6}, "below_conduction_edge_in_hse06_ev": {"mean": 3.53, "standard_deviation": 0.56, "sites": 6}, "above_valence_edge_by_site_in_hse06_ev": [1.61, 1.93, 2.41, 2.88, 3.04, 2.56], "above_valence_edge_in_r2scan_ev": {"mean": 1.97, "standard_deviation": 0.54, "sites": 6}}, {"charges": "−1/−2", "above_valence_edge_in_hse06_ev": {"mean": 4.62, "standard_deviation": 0.54, "sites": 6}, "below_conduction_edge_in_hse06_ev": {"mean": 1.32, "standard_deviation": 0.54, "sites": 6}, "above_valence_edge_by_site_in_hse06_ev": [4.82, 4.81, 4.2, 4.77, 5.33, 3.8], "above_valence_edge_in_r2scan_ev": {"mean": 4.07, "standard_deviation": 0.48, "sites": 6}}, {"charges": "+2/0", "above_valence_edge_in_hse06_ev": null, "below_conduction_edge_in_hse06_ev": null, "above_valence_edge_by_site_in_hse06_ev": [0.98, 0.89, 0.81, 1.02, 0.77, null], "above_valence_edge_where_all_carriers_are_on_or_beside_the_defect_in_hse06_ev": {"mean": 0.86, "standard_deviation": 0.09, "sites": 4}, "above_valence_edge_in_r2scan_ev": {"mean": 0.38, "standard_deviation": 0.17, "sites": 6}, "notes_on_hse06": ["At 1 of the 6 sites a carrier lies mainly on the film's atoms beyond the defect's first neighbours at charge +2, in a trap that the film has anyway or that the defect made.", "At 1 of the 6 sites there is no value, as our model of point charges can't reliably place the carriers of charge +2."]}], "vertical_levels": [{"from_charge": "+2", "to_charge": "+1", "above_valence_edge_in_hse06_ev": {"mean": 2.01, "standard_deviation": 0.49, "sites": 4}, "below_conduction_edge_in_hse06_ev": {"mean": 3.95, "standard_deviation": 0.48, "sites": 4}, "above_valence_edge_by_site_in_hse06_ev": [2.28, 2.4, 2.06, null, 1.31, null], "notes_on_hse06": ["At 2 of the 6 sites there is no value, as a carrier lay away from the defect, the orbital nearest the gap wasn't the defect's, the changed state wasn't found on it, a calculation failed, or a relaxed state is in doubt. Any mean leaves such sites out."]}, {"from_charge": "+1", "to_charge": "+2", "above_valence_edge_in_hse06_ev": {"mean": -0.63, "sites": 1}, "below_conduction_edge_in_hse06_ev": {"mean": 6.67, "sites": 1}, "above_valence_edge_by_site_in_hse06_ev": [null, null, -0.63, null, null, null], "notes_on_hse06": ["At 5 of the 6 sites there is no value, as a carrier lay away from the defect, the orbital nearest the gap wasn't the defect's, the changed state wasn't found on it, a calculation failed, or a relaxed state is in doubt. Any mean leaves such sites out.", "At 1 of the 6 sites it lies within the valence band."]}, {"from_charge": "+1", "to_charge": "0", "above_valence_edge_in_hse06_ev": {"mean": 2.63, "standard_deviation": 0.48, "sites": 6}, "below_conduction_edge_in_hse06_ev": {"mean": 3.3, "standard_deviation": 0.5, "sites": 6}, "above_valence_edge_by_site_in_hse06_ev": [3.42, 2.5, 2.66, 1.96, 2.76, 2.49]}, {"from_charge": "0", "to_charge": "+1", "above_valence_edge_in_hse06_ev": {"mean": -0.03, "standard_deviation": 0.27, "sites": 5}, "below_conduction_edge_in_hse06_ev": {"mean": 5.98, "standard_deviation": 0.31, "sites": 5}, "above_valence_edge_by_site_in_hse06_ev": [null, 0.19, -0.38, -0.25, 0.26, 0.04], "notes_on_hse06": ["At 1 of the 6 sites there is no value, as a carrier lay away from the defect, the orbital nearest the gap wasn't the defect's, the changed state wasn't found on it, or a calculation failed. Any mean leaves such sites out.", "At 2 of the 6 sites it lies within the valence band."]}, {"from_charge": "0", "to_charge": "−1", "above_valence_edge_in_hse06_ev": {"mean": 3.98, "standard_deviation": 0.6, "sites": 6}, "below_conduction_edge_in_hse06_ev": {"mean": 1.96, "standard_deviation": 0.61, "sites": 6}, "above_valence_edge_by_site_in_hse06_ev": [2.96, 3.65, 3.96, 4.37, 4.46, 4.48]}, {"from_charge": "−1", "to_charge": "0", "above_valence_edge_in_hse06_ev": {"mean": 0.96, "standard_deviation": 0.52, "sites": 6}, "below_conduction_edge_in_hse06_ev": {"mean": 4.98, "standard_deviation": 0.52, "sites": 6}, "above_valence_edge_by_site_in_hse06_ev": [0.38, 0.63, 0.95, 1.47, 1.7, 0.63]}, {"from_charge": "−1", "to_charge": "−2", "above_valence_edge_in_hse06_ev": {"mean": 6.24, "standard_deviation": 0.43, "sites": 6}, "below_conduction_edge_in_hse06_ev": {"mean": -0.3, "standard_deviation": 0.42, "sites": 6}, "above_valence_edge_by_site_in_hse06_ev": [6.57, 6.35, 6.0, 6.54, 6.5, 5.47], "notes_on_hse06": ["At 4 of the 6 sites it lies within the conduction band."]}, {"from_charge": "−2", "to_charge": "−1", "above_valence_edge_in_hse06_ev": {"mean": 2.72, "standard_deviation": 0.79, "sites": 6}, "below_conduction_edge_in_hse06_ev": {"mean": 3.22, "standard_deviation": 0.81, "sites": 6}, "above_valence_edge_by_site_in_hse06_ev": [2.87, 3.19, 1.6, 2.53, 3.89, 2.2]}], "u_by_charge_in_hse06_ev": {"+1": {"mean": 0.78, "standard_deviation": 0.79, "sites": 2}, "0": {"mean": 1.29, "standard_deviation": 0.57, "sites": 6}, "−1": {"mean": 2.21, "standard_deviation": 0.73, "sites": 6}}, "states_in_hse06": [{"charge": "+2", "sites_by_where_its_carriers_lie": {"on or beside the defect": 4, "some trapped elsewhere in the film": 2}, "sites_where_it_is_the_lowest_of_the_charges_tried_somewhere_in_the_gap": 5, "sites_where_the_lowest_charge_is_unknown_as_one_has_no_energy": 1, "sites_by_unpaired_electrons": {"2": 4, "0": 2}, "sites_by_element_with_most_spin": {"Cr": 4}, "sites_with_a_new_bond_between_anions": {"O–O": 3}, "the_guests_spin_and_bonds_are_of": "the 4 of these sites with no carrier elsewhere", "spin_on_the_added_Cr_where_the_state_has_unpaired_electrons": {"mean": 2.05, "standard_deviation": 0.06, "sites": 2}, "bonds_of_the_added_Cr": {"O": {"mean_number": 5.5, "mean_length_angstrom": 1.85}}, "formation_energy_in_r2scan_ev": {"mean": 4.51, "standard_deviation": 0.39, "sites": 6}}, {"charge": "+1", "sites_by_where_its_carriers_lie": {"on or beside the defect": 6}, "sites_where_it_is_the_lowest_of_the_charges_tried_somewhere_in_the_gap": 3, "sites_where_the_lowest_charge_is_unknown_as_one_has_no_energy": 1, "sites_by_unpaired_electrons": {"1": 6}, "sites_by_element_with_most_spin": {"Cr": 6}, "spin_on_the_added_Cr_where_the_state_has_unpaired_electrons": {"mean": 1.07, "standard_deviation": 0.1, "sites": 6}, "bonds_of_the_added_Cr": {"O": {"mean_number": 5.2, "mean_length_angstrom": 1.82}}, "formation_energy_in_r2scan_ev": {"mean": 4.45, "standard_deviation": 0.49, "sites": 6}}, {"charge": "0", "sites_by_where_its_carriers_lie": {"on or beside the defect": 6}, "sites_where_it_is_the_lowest_of_the_charges_tried_somewhere_in_the_gap": 5, "sites_where_the_lowest_charge_is_unknown_as_one_has_no_energy": 1, "sites_by_unpaired_electrons": {"2": 6}, "sites_by_element_with_most_spin": {"Cr": 6}, "spin_on_the_added_Cr_where_the_state_has_unpaired_electrons": {"mean": 1.94, "standard_deviation": 0.04, "sites": 6}, "bonds_of_the_added_Cr": {"O": {"mean_number": 5.3, "mean_length_angstrom": 1.88}}, "formation_energy_in_r2scan_ev": {"mean": 5.27, "standard_deviation": 0.41, "sites": 6}}, {"charge": "−1", "sites_by_where_its_carriers_lie": {"on or beside the defect": 6}, "sites_where_it_is_the_lowest_of_the_charges_tried_somewhere_in_the_gap": 5, "sites_where_the_lowest_charge_is_unknown_as_one_has_no_energy": 1, "sites_by_unpaired_electrons": {"3": 6}, "sites_by_element_with_most_spin": {"Cr": 6}, "spin_on_the_added_Cr_where_the_state_has_unpaired_electrons": {"mean": 2.78, "standard_deviation": 0.03, "sites": 6}, "bonds_of_the_added_Cr": {"O": {"mean_number": 5.3, "mean_length_angstrom": 1.97}}, "formation_energy_in_r2scan_ev": {"mean": 7.23, "standard_deviation": 0.32, "sites": 6}}, {"charge": "−2", "sites_by_where_its_carriers_lie": {"on or beside the defect": 6}, "sites_where_it_is_the_lowest_of_the_charges_tried_somewhere_in_the_gap": 5, "sites_where_the_lowest_charge_is_unknown_as_one_has_no_energy": 1, "sites_by_unpaired_electrons": {"4": 6}, "sites_by_element_with_most_spin": {"Cr": 6}, "spin_on_the_added_Cr_where_the_state_has_unpaired_electrons": {"mean": 3.69, "standard_deviation": 0.05, "sites": 6}, "bonds_of_the_added_Cr": {"O": {"mean_number": 4.8, "mean_length_angstrom": 2.09}}, "formation_energy_in_r2scan_ev": {"mean": 11.3, "standard_deviation": 0.67, "sites": 6}}], "film": {"cells": 6, "atoms_in_a_cell": {"Hf": 18, "O": 72, "Si": 18}, "atoms_of_all_its_cells_by_number_of_bonds_in_r2scan": {"Hf": {"5": 20, "6": 59, "7": 25, "8": 4}, "O": {"2": 219, "3": 196, "4": 17}, "Si": {"4": 107, "5": 1}}, "density_in_r2scan_rvv10_g_per_cm3": 5.42, "static_dielectric_constant_in_r2scan": 9.19, "electronic_dielectric_constant_in_r2scan": 3.09, "gap_in_hse06_ev": 5.94, "gap_in_r2scan_ev": 4.77, "cells_found_to_trap_one_hole_stably_with_nothing_added_in_hse06": "6 of 6", "level_of_that_hole_above_valence_edge_in_hse06_ev": {"mean": 0.82, "standard_deviation": 0.19, "sites": 6}, "cells_found_to_trap_one_electron_stably_with_nothing_added_in_hse06": "6 of 6", "level_of_that_electron_above_valence_edge_in_hse06_ev": {"mean": 5.36, "standard_deviation": 0.13, "sites": 6}}, "run_times": ["a batch of r²SCAN relaxations in our DFT code, 147 runs (108 atoms): 13 to 1,107 s each on 16 vCPUs (AMD EPYC, Intel Xeon).", "a batch of HSE06 relaxations in our DFT code, 46 runs (108 atoms): 52 to 737 s each on 16 vCPUs (AMD EPYC).", "a batch of HSE06 single points in our DFT code, 6 runs (108 atoms): 632 to 1,003 s each on 16 vCPUs (AMD EPYC).", "a further r²SCAN relaxation in our DFT code, 4 runs (108 atoms): 379 to 550 s each on 4 vCPUs (Intel Xeon).", "a further HSE06 relaxation in our DFT code, 4 runs (108 atoms): 215 to 1,471 s each on 16 vCPUs (Intel Xeon).", "a further HSE06 relaxation in our DFT code, 4 runs (108 atoms): 566 to 2,632 s each on 8 vCPUs (Intel Xeon).", "a further HSE06 single point in our DFT code (108 atoms): 119 s on 16 vCPUs (Intel Xeon).", "a further r²SCAN relaxation in our DFT code, 4 runs (108 atoms): 294 to 543 s each on 5 vCPUs (Intel Xeon).", "a further r²SCAN relaxation in our DFT code, 2 runs (108 atoms): 330 to 408 s each on 6 vCPUs (Intel Xeon).", "a further HSE06 single point in our DFT code, 2 runs (108 atoms): 188 to 241 s each on 8 vCPUs (Intel Xeon).", "a further r²SCAN relaxation in our DFT code (108 atoms): 42 s on 16 vCPUs (Intel Xeon).", "a further r²SCAN relaxation in our DFT code, 4 runs (108 atoms): 166 to 369 s each on 8 vCPUs (Intel Xeon)."]}